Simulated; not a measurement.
{"formula": "Ba3CaPt2O9", "space_group": "P-3m1", "property": "relaxed structure and formation energy", "method": {"name": "r²SCAN", "program": "our DFT code", "known_error": "On oxides and halides in our tests, it missed measured formation enthalpies by 0.07 eV per atom and volumes by 1% on average. Its competing phases and elements may have used any of our builds. Put on one zero, their energies agreed within 0.13 meV per atom in nine of ten, but about one magnetic run in fifty ended in another state."}, "notes": ["A learned potential took the relaxation's first steps, and DFT finished it. No distortion of lower symmetry was looked for, except any that an order of spins or orbitals brings, so the crystal may be unstable against one.", "The values with spin–orbit coupling rest on a further run, with no atom moved and the spins started along c. All the others leave it out. In our tests on six compounds, our DFT code and VASP differed by 0.01 eV per atom on average in the coupling's effect on the formation energy.", "The hull is built from a list of measured and predicted phases of these elements, in the same method. Most of those were relaxed by a learned potential and then loosely by DFT, which in a few left the potential's cell as it was.", "In our tests the cohesive energies of 22 transition metals missed by 0.4 eV per atom on average, and a compound carries its elements' errors in proportion.", "The states at the Fermi level are averaged over about 0.1 eV.", "A label such as Ba1 counts that element's sites, in the structure's order.", "The formation energy is relative to bcc Ba, fcc Ca, fcc Pt and O₂ molecules.", "Without a U, r²SCAN can turn an insulating oxide or halide with moments into a metal.", "r²SCAN can give a metal moments that are too large, or that the real one lacks, and can choose the wrong order."], "caution": "Some of these results are doubtful; see the notes after them.", "values": {"formation_energy_eV_per_atom": -2.004, "energy_above_hull_meV_per_atom": 31, "cohesive_energy_eV_per_atom": 5.01, "band_gap_eV": 0.0, "states_at_fermi_level_per_eV_per_atom": 0.5, "unenhanced_sommerfeld_coefficient_mJ_per_K2_per_mol_of_atoms": 1.18, "density_g_per_cm3": 7.71, "volume_Å3_per_atom": 14.16, "magnetic_order": "ferromagnetic", "kind_of_order_is_decided_in_this_method": true, "net_moment_μB_per_formula_unit": 2.0, "formation_energy_with_spin_orbit_eV_per_atom": -2.032, "band_gap_with_spin_orbit_eV": 0.0, "dimensions_of_bonding": 3, "is_polar": false, "nearest_neighbours_Å": {"Pt–O": 1.93, "Ca–O": 2.23, "Ba–O": 2.9}, "neighbours": {"Ba1": "12 O (6 at 2.90 and 6 at 2.92 Å) [BaO₁₂ cuboctahedron]", "Ba2": "12 O (3 at 2.91, 6 at 2.93 and 3 at 2.98 Å) [BaO₁₂ cuboctahedron]", "Ca": "6 O at 2.23 Å [CaO₆ octahedron]", "Pt": "6 O (3 at 1.93 and 3 at 2.04 Å) [PtO₆ octahedron]", "O1": "2 Pt at 2.04 Å (180° apart) and 4 Ba (2 at 2.91 and 2 at 2.92 Å)", "O2": "1 Pt at 1.93 Å, 1 Ca at 2.23 Å and 4 Ba (1 at 2.90, 2 at 2.93 and 1 at 2.98 Å)"}, "shortest_distances_of_other_pairs_Å": {"Ba–Pt": 3.53, "Ba–Ca": 3.59}, "lowest_mixture_of_other_formulas": [{"formula": "Ba2CaPtO6", "space_group": "Fm-3m", "share_of_atoms": 0.667, "formation_energy_eV_per_atom": -2.184, "structure_is_from": "OQMD"}, {"formula": "BaPtO3", "space_group": "P6_3cm", "share_of_atoms": 0.333, "formation_energy_eV_per_atom": -1.738, "structure_is_by_analogy": true}], "energy_above_that_mixture_meV_per_atom": 31}, "structure": {"cell": {"a": 5.843, "c": 7.184}, "sites": [["Ba", "1a", 0, 0, 0], ["Ba", "2d", "1/3", "2/3", 0.3304], ["Ca", "1b", 0, 0, 0.5], ["Pt", "2d", "1/3", "2/3", 0.8392], ["O", "3e", 0.5, 0, 0], ["O", "6i", 0.1782, 0.8218, 0.6835]], "relaxed_in": "r²SCAN", "before_relaxation": {"source": "a calculated one from the Alexandria database", "space_group": "P-3m1", "cell": {"a": 5.919, "c": 7.283}, "sites": [["Ba", "1a", 0, 0, 0], ["Ba", "2d", "1/3", "2/3", 0.329], ["Ca", "1b", 0, 0, 0.5], ["Pt", "2d", "1/3", "2/3", 0.8385], ["O", "3e", 0.5, 0, 0], ["O", "6i", 0.1776, 0.8224, 0.6828]]}}, "notes_on_the_results": {"notes": ["Through its 12 O, Ba1 shares faces with 6 Ba, 2 Ca and 6 Pt, and corners with 12 Ba. Through its 12 O, Ba2 shares faces with 6 Ba, 3 Ca and 5 Pt, and corners with 12 Ba. Through its 6 O, Ca shares faces with 8 Ba, and corners with 6 Pt. Through its 6 O, Pt shares faces with 8 Ba, and corners with 3 Ca and 3 Pt (Pt–O–Pt 180°).", "Another structure of this formula, one built by analogy with a form of Ba₃CaIr₂O₉, in space group C2/c, lies 27 meV per atom below the crystal. That structure has a formation energy of −2.032 eV per atom and 14.9 Å³ per atom, and is listed with 30 atoms in its primitive cell. On its own mesh of k-points, that structure's gap is zero in r²SCAN (a full calculation may find another magnetic order, and a gap that differs by about 1 eV).", "The Pt ions lie on a symmetry axis and, by a rough count from the net moment, may have their d level partly filled. Uniform strains that split it led to no clearly lower state, but no run started from a Jahn–Teller distortion that alternates from ion to ion. So r²SCAN could have missed a gap that needs such a distortion, or an order of the orbitals or charges.", "Its Fermi level lies about 0.3 eV below a gap of about 1.2 eV, with 2 holes between them for every 15 atoms.", "Its states at the Fermi level have no value with spin–orbit coupling, since the ground state and the further runs with it and without it don't all have the same net moment, which may or may not be the coupling's doing.", "The moments vanish in a run with spin–orbit coupling, so the magnetic order that is given may exist only without it."]}, "run_times": {"relaxation_and_ground_state": ["The learned potential PET-MAD, first guess at the structure, which DFT may not use (15 atoms): 13 s on 4 vCPUs (AMD EPYC).", "Our DFT code, r²SCAN single point, 4 runs (15 atoms): from 10 s (4×4×4 k-mesh, spin-polarised) to 20 s (144 k-points, spin-polarised, light settings) on 4 vCPUs (AMD EPYC), summing to 59 s.", "Our DFT code, r²SCAN single point, 14 runs (spin-polarised): from 6 s (30 atoms, 72 k-points, light settings) to 90 s (60 atoms, 144 k-points) on 16 vCPUs (AMD EPYC), summing to 5.3 min.", "Our DFT code, r²SCAN relaxation, 3 runs (spin-polarised): from 12 s (15 atoms, 243 k-points, 5 steps) to 1.8 min (60 atoms, 54 k-points, 5 steps) on 16 vCPUs (AMD EPYC), summing to 2.3 min.", "Our DFT code, r²SCAN single point (15 atoms, 144 k-points, spin-polarised, light settings): 96 s on 4 vCPUs (AMD EPYC).", "Our DFT code, r²SCAN single point, 2 runs (15 atoms, 100 k-points, spin-polarised, light settings): 37 to 39 s each on 16 vCPUs (AMD EPYC).", "Our DFT code, r²SCAN single point with band energies, 2 runs (15 atoms, 576 k-points, spin-polarised): 12 s (bands at 7 k-points) and 27 s (bands at 117 k-points) on 16 vCPUs (AMD EPYC).", "Our DFT code, r²SCAN single point with density of states (15 atoms, 100 k-points, 800-point k-mesh for the density of states, spin-polarised): 21 s on 16 vCPUs (AMD EPYC).", "Our DFT code, r²SCAN+SOC single point with density of states, 2 runs (15 atoms, 100 k-points, 800-point k-mesh for the density of states): 41 s each on 16 vCPUs (AMD EPYC).", "Our DFT code, r²SCAN+SOC single point with density of states (15 atoms, 100 k-points, 800-point k-mesh for the density of states): 4.2 min on 16 vCPUs (AMD EPYC).", "Together these used 4.3 vCPU-hours."]}}